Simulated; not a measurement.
{"formula": "Zr3SnO8", "space_group": "P-43m", "property": "band gap", "method": {"name": "HSE06, without phonons or spin–orbit coupling, but for the values that name the coupling", "program": "dft"}, "notes": ["HSE06's band edges were sought on its k-mesh, at points where the ground state's bands lie at or near their edges, and where its own levels pointed to a narrower gap. So a place that symmetry doesn't fix is usually taken from those bands, and is only rough.", "The change that spin–orbit coupling makes to the gap is from HSE06 made self-consistent with it.", "Coordinates of k are in the reciprocal axes of the conventional cell."], "values": {"band_gap_eV": 5.78, "gap_type": "indirect", "valence_top_at": "near k = (0.5, 0.03, 0.03)", "conduction_bottom_at": "Γ", "least_direct_gap_eV": 5.82, "least_direct_gap_at": "Γ", "band_gap_with_spin_orbit_eV": 5.77, "least_direct_gap_with_spin_orbit_eV": 5.82}, "structure": {"cell": {"a": 5.128}, "sites": [["Zr", "3c", 0, 0.5, 0.5], ["Sn", "1a", 0, 0, 0], ["O", "4e", 0.2219, 0.2219, 0.2219], ["O", "4e", 0.711, 0.711, 0.711]], "relaxed_in": "r²SCAN", "starting_structure": "a calculated one from the Alexandria database"}, "ground_state": {"method": "r²SCAN", "program": "dft", "energy_above_hull_meV_per_atom": 48, "band_gap_eV": 4.63, "band_gap_with_spin_orbit_eV": 4.63, "magnetic_order": "none"}, "notes_on_the_results": {"on_the_method": {"known_error": "In our tests on crystals other than halides to which it gave 4 to 6 eV, HSE06 missed 14 measured band gaps by 0.4 eV on average, nearly always too narrow, and 28 edges of absorption by as much, either way."}}, "run_times": {"this_property": ["HSE06 single point with band energies, 2 runs (12 atoms): 9 s (32 k-points, bands at 1 k-point) and 15 s (54 k-points, bands at 2 k-points) on 16 vCPUs.", "HSE06+SOC single point with band energies (12 atoms, 32 k-points, bands at 1 k-point): 2.3 min on 16 vCPUs (Intel Xeon).", "Together these used 43 vCPU-minutes."]}}